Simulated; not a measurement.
{"material": "amorphous SiO₂/largely crystalline HfO₂ with an oxide layer of 50% Mg and 50% W", "family": "dipole layers between amorphous silica and largely crystalline hafnia", "design": {"dopant": "Mg", "codopant": "W", "share": 50}, "added_cations_1e14_per_cm2": {"Mg": 3.63, "W": 3.63}, "method": "Learned potentials made this structure. NEP89 quenched the two films, and PET-MAD relaxed them, and then, with every mass set to 25 u, melted the middle of the stack at 5000 K, held it at 3200 K for 4.5 ps, cooled it to 1400 K in 9 ps and then to 100 K, and relaxed it. r²SCAN at 500 eV (PAW, Γ point, dipole correction) then relaxed it for up to 12 steps, towards 0.12 eV/Å. Atoms tagged 0 stayed where the potentials put them, and those tagged 2 moved as one body. The undoped stacks' and crystalline oxides' values were calculated beforehand in the DFT code, with the same PAW files. A threshold shift is the vacuum step of a blank, which is the same stack with a layer of HfO₂, less this stack's.", "check_against_measurements": "This method missed its check: for six elements, differences between mean shifts were 0.32 V off, where 0.25 was allowed and predicting no change gives 0.44. That supports a large change's direction, and not its size. The other quantities are unchecked. No measured shift was compared for W.", "limits": "There is no silicon channel, gate metal or fixed charge, and the layer was put at the interface by hand. The potentials have no explicit long-range electrostatics. PET-MAD's energies favour large dipoles more than r²SCAN's do, so it probably exaggerates differences between layers. The slab's free faces can set its gap. The melt's height is fixed by an assumed volume for each oxide, which the added thickness mostly repeats.", "note": "This is one small glass. Its step scatters from glass to glass by 0.6 to 1.2 V, depending on the layer, so only the mean of many is a prediction. A state's shares are as the DFT code divides it among the atoms, and another division would give other shares.", "zero_of_the_shifts": "The blank only adds HfO₂ to HfO₂, which should shift nothing, yet its vacuum step lies 0.26 ± 0.05 V from that of the stack with no layer, for an unknown cause. So the zero of these shifts is unsure by about that much, and those from the blank were mostly more negative than the measured ones. This layer's mean shift is negative from the blank and positive from the stack with no layer, so the calculation doesn't show which way it moves a threshold.", "threshold_shift_of_all_cells_V": {"mean": -0.218, "standard_error": 0.084, "cells": 128, "mean_from_the_stack_with_no_layer": 0.047}, "r2SCAN": {"vacuum_step_hafnia_less_silica_eV": 0.746, "slab_gap_eV": 2.473, "highest_filled_state_shares": {"Si": 0.0, "O": 0.95, "Hf": 0.05, "W": 0.0, "Mg": 0.0}, "lowest_empty_state_shares": {"Si": 0.0, "O": 0.4, "Hf": 0.05, "W": 0.54, "Mg": 0.01}, "threshold_shift_V": -1.597, "largest_force_left_eV_per_angstrom": 0.099, "dopants": {"Mg": {"effective_coordination_number": 4.44, "oxygen_bond_angstrom": 2.034, "share_of_its_oxygens_on_Si": 0.53, "share_of_its_oxygens_on_Hf": 0.27}, "W": {"effective_coordination_number": 5.01, "oxygen_bond_angstrom": 1.867, "share_of_its_oxygens_on_Si": 0.1, "share_of_its_oxygens_on_Hf": 0.71}}, "Si_O_Si_bridges": 43, "oxygens_on_one_Si": 9, "O_O_bonds": 0}, "structure_from_the_learned_potentials": {"cell_angstrom": [10.5, 10.5, 30.0], "elements": "Si O Si O O O O O O Si O O O O Si Si O Si O Si O O O O Si O Si Si O O Si O O Si Si Si O O O Si O Si O O O Si Si Si Si O O O O O O O O O O O Si Si O O Si O O Si O O O O O O O Hf Hf O O Hf O O O Hf O O Hf O Hf O O Hf O Hf O O Hf Hf O O Hf O O Hf O O O O Hf Hf Hf O O O O O Hf O Hf O O O O O O O O Hf Hf O O O Hf Hf Hf O O O O O O Hf Hf O O W O O Mg O O O O W Mg W O O O Mg O O W O O O Mg O", "tags": "000101000011010100011110011110011111011001010010000110010001110111100011112121111121212121212111112212112121222211122122222112111221221212221222111111111111111111111111", "positions_angstrom": [[9.522, 5.212, 6.704], [1.116, 10.161, 7.915], [8.882, 2.516, 6.698], [0.021, 7.604, 13.357], [2.77, 6.05, 5.872], [1.239, 5.267, 12.759], [8.828, 3.955, 5.921], [6.67, 3.954, 9.27], [2.35, 8.626, 5.99], [1.227, 9.735, 6.325], [9.494, 9.092, 15.476], [5.294, 5.25, 17.06], [7.623, 1.512, 6.431], [4.387, 8.58, 10.048], [9.323, 7.994, 6.644], [3.368, 4.469, 9.469], [2.025, 3.406, 5.61], [4.542, 7.228, 9.155], [2.175, 1.933, 7.66], [4.092, 8.456, 13.185], [8.819, 1.295, 10.74], [0.539, 1.764, 9.581], [2.75, 2.987, 12.631], [5.944, 7.46, 8.336], [6.15, 8.318, 6.956], [2.933, 9.073, 12.093], [6.939, 9.242, 12.411], [0.192, 8.347, 9.433], [2.66, 0.164, 9.831], [8.635, 5.38, 8.072], [1.447, 2.0, 6.203], [6.719, 0.264, 12.972], [6.257, 2.281, 11.206], [5.645, 1.269, 12.315], [9.956, 2.465, 10.6], [1.575, 3.926, 11.965], [1.71, 0.561, 5.482], [4.248, 3.139, 9.732], [4.598, 0.405, 11.441], [3.375, 7.465, 6.44], [9.518, 6.581, 5.862], [3.574, 2.671, 13.966], [7.717, 8.217, 6.536], [4.278, 5.798, 9.843], [3.365, 7.484, 8.066], [2.111, 4.739, 6.586], [9.259, 8.053, 14.257], [8.258, 4.146, 9.047], [6.875, 0.624, 7.597], [3.033, 4.495, 7.881], [9.944, 7.774, 8.15], [4.286, 9.382, 14.444], [0.334, 2.862, 11.891], [5.924, 9.937, 7.049], [8.842, 2.826, 8.296], [9.94, 9.567, 10.098], [4.935, 7.755, 5.985], [0.576, 4.932, 7.084], [10.242, 9.147, 5.956], [1.206, 7.559, 10.272], [8.517, 10.366, 10.033], [5.782, 2.679, 9.714], [5.98, 1.523, 8.589], [7.456, 9.478, 10.866], [3.628, 9.792, 10.797], [9.179, 3.923, 10.368], [5.569, 8.385, 12.424], [1.67, 0.915, 8.813], [10.326, 1.927, 6.326], [8.086, 10.448, 8.442], [2.093, 4.345, 10.453], [8.014, 8.48, 13.307], [3.309, 8.961, 18.449], [6.765, 4.005, 18.98], [1.416, 4.658, 24.513], [3.117, 7.879, 20.4], [8.421, 6.103, 22.983], [1.408, 1.245, 20.879], [1.007, 7.211, 18.392], [10.287, 7.918, 20.233], [8.11, 5.007, 17.144], [10.09, 4.428, 18.928], [6.664, 2.267, 22.507], [10.241, 2.455, 20.368], [1.41, 2.215, 24.45], [1.849, 4.862, 17.018], [3.165, 3.51, 24.09], [3.291, 6.508, 18.751], [6.666, 3.517, 24.094], [1.836, 9.366, 16.547], [4.919, 9.909, 24.51], [3.11, 2.416, 20.39], [10.163, 7.51, 22.492], [4.955, 5.091, 19.237], [8.384, 1.124, 20.918], [4.945, 3.601, 20.648], [8.435, 10.48, 19.213], [5.086, 10.419, 19.101], [6.669, 10.237, 22.696], [8.422, 9.915, 24.508], [6.68, 2.515, 20.441], [3.169, 4.981, 22.698], [6.698, 1.208, 18.902], [6.709, 7.838, 20.36], [10.166, 10.236, 22.686], [4.782, 0.018, 16.976], [3.164, 2.26, 22.502], [3.411, 4.052, 14.894], [4.919, 0.852, 22.988], [10.169, 8.764, 24.076], [1.417, 0.849, 22.975], [10.158, 2.264, 22.496], [9.839, 9.195, 18.437], [6.677, 6.39, 18.952], [8.368, 6.218, 20.806], [8.417, 2.222, 24.459], [4.919, 6.1, 22.986], [8.472, 3.687, 20.581], [3.17, 8.762, 24.08], [6.679, 7.515, 22.501], [3.173, 7.509, 22.497], [3.171, 10.233, 22.689], [4.913, 4.661, 24.518], [0.43, 3.818, 14.988], [4.896, 8.909, 20.524], [1.419, 7.467, 24.445], [3.251, 3.944, 18.914], [1.587, 5.118, 19.157], [9.921, 7.805, 16.977], [8.429, 7.471, 24.458], [6.668, 4.988, 22.704], [1.415, 6.349, 20.782], [8.417, 0.856, 22.981], [1.418, 6.095, 22.979], [2.878, 0.503, 16.951], [4.912, 2.218, 24.463], [4.932, 1.096, 20.828], [4.924, 7.468, 24.456], [8.418, 4.666, 24.514], [10.168, 4.982, 22.694], [4.878, 6.369, 20.833], [6.674, 8.765, 24.086], [10.164, 3.511, 24.086], [1.42, 9.909, 24.5], [5.009, 2.124, 13.542], [2.471, 7.728, 17.209], [3.342, 1.158, 18.774], [3.457, 6.979, 13.348], [1.622, 7.228, 12.249], [1.436, 8.909, 20.56], [9.155, 6.762, 18.601], [1.415, 2.117, 17.121], [6.236, 5.546, 14.648], [1.799, 3.437, 15.993], [5.301, 8.954, 15.987], [6.776, 5.924, 16.299], [3.858, 7.27, 16.171], [9.729, 1.445, 18.793], [1.418, 3.669, 20.523], [0.229, 5.841, 14.407], [6.745, 9.21, 18.814], [6.729, 7.708, 16.398], [8.332, 5.115, 19.225], [8.516, 8.894, 20.634], [1.129, 7.054, 15.975], [9.0, 6.665, 15.203], [4.223, 5.857, 14.748], [2.84, 1.762, 15.133]]}, "structure_after_r2SCAN": {"cell_angstrom": [10.5, 10.5, 30.0], "elements": "Si O Si O O O O O O Si O O O O Si Si O Si O Si O O O O Si O Si Si O O Si O O Si Si Si O O O Si O Si O O O Si Si Si Si O O O O O O O O O O O Si Si O O Si O O Si O O O O O O O Hf Hf O O Hf O O O Hf O O Hf O Hf O O Hf O Hf O O Hf Hf O O Hf O O Hf O O O O Hf Hf Hf O O O O O Hf O Hf O O O O O O O O Hf Hf O O O Hf Hf Hf O O O O O O Hf Hf O O W O O Mg O O O O W Mg W O O O Mg O O W O O O Mg O", "tags": "000101000011010100011110011110011111011001010010000110010001110111100011112121111121212121212111112212112121222211122122222112111221221212221222111111111111111111111111", "positions_angstrom": [[9.522, 5.212, 6.704], [1.116, 10.161, 7.915], [8.882, 2.516, 6.698], [0.081, 7.66, 13.277], [2.77, 6.05, 5.872], [1.278, 5.316, 12.722], [8.828, 3.955, 5.921], [6.67, 3.954, 9.27], [2.35, 8.626, 5.99], [1.227, 9.735, 6.325], [9.564, 9.255, 15.315], [5.289, 5.458, 16.949], [7.623, 1.512, 6.431], [4.396, 8.607, 10.0], [9.323, 7.994, 6.644], [3.373, 4.466, 9.468], [2.025, 3.406, 5.61], [4.542, 7.228, 9.155], [2.175, 1.933, 7.66], [4.163, 8.446, 13.16], [8.845, 1.302, 10.734], [0.539, 1.774, 9.565], [2.796, 3.044, 12.604], [5.944, 7.46, 8.336], [6.15, 8.318, 6.956], [2.972, 9.029, 12.064], [6.957, 9.232, 12.365], [0.186, 8.325, 9.451], [2.65, 0.162, 9.832], [8.635, 5.38, 8.072], [1.447, 2.0, 6.203], [6.728, 0.247, 12.934], [6.268, 2.267, 11.198], [5.644, 1.261, 12.315], [9.977, 2.478, 10.607], [1.603, 3.96, 11.959], [1.71, 0.561, 5.482], [4.253, 3.138, 9.717], [4.594, 0.42, 11.416], [3.375, 7.465, 6.44], [9.518, 6.581, 5.862], [3.598, 2.715, 13.959], [7.717, 8.217, 6.536], [4.284, 5.797, 9.836], [3.365, 7.484, 8.066], [2.111, 4.739, 6.586], [9.33, 8.14, 14.174], [8.258, 4.146, 9.047], [6.875, 0.624, 7.597], [3.033, 4.495, 7.881], [9.944, 7.774, 8.15], [4.4, 9.482, 14.316], [0.369, 2.886, 11.878], [5.924, 9.937, 7.049], [8.842, 2.826, 8.296], [9.941, 9.556, 10.094], [4.935, 7.755, 5.985], [0.576, 4.932, 7.084], [10.242, 9.147, 5.956], [1.24, 7.556, 10.254], [8.528, 10.377, 10.028], [5.785, 2.676, 9.719], [5.98, 1.523, 8.589], [7.44, 9.497, 10.811], [3.636, 9.794, 10.788], [9.193, 3.928, 10.356], [5.608, 8.346, 12.341], [1.67, 0.915, 8.813], [10.326, 1.927, 6.326], [8.086, 10.448, 8.442], [2.087, 4.352, 10.422], [8.078, 8.487, 13.2], [3.248, 9.234, 18.326], [6.806, 4.218, 18.904], [1.454, 4.869, 24.418], [3.123, 8.111, 20.329], [8.459, 6.314, 22.888], [1.447, 1.454, 20.776], [1.034, 7.383, 18.301], [10.295, 8.114, 20.151], [8.157, 5.155, 17.07], [10.13, 4.632, 18.795], [6.702, 2.479, 22.412], [10.283, 2.635, 20.276], [1.448, 2.426, 24.355], [1.934, 4.987, 16.934], [3.203, 3.722, 23.994], [3.329, 6.754, 18.65], [6.704, 3.729, 23.998], [1.723, 9.489, 16.49], [4.957, 10.12, 24.414], [3.149, 2.642, 20.316], [10.201, 7.721, 22.397], [5.002, 5.301, 19.146], [8.428, 1.338, 20.817], [4.996, 3.827, 20.57], [8.462, 10.691, 19.118], [5.132, 10.656, 19.012], [6.707, 10.448, 22.601], [8.46, 10.126, 24.412], [6.72, 2.73, 20.358], [3.207, 5.193, 22.602], [6.737, 1.429, 18.804], [6.728, 8.035, 20.241], [10.204, 10.448, 22.591], [4.76, 0.22, 16.888], [3.202, 2.472, 22.407], [3.481, 4.104, 14.869], [4.957, 1.063, 22.892], [10.207, 8.975, 23.98], [1.455, 1.06, 22.88], [10.196, 2.475, 22.401], [9.877, 9.407, 18.347], [6.716, 6.604, 18.778], [8.385, 6.438, 20.686], [8.455, 2.433, 24.364], [4.957, 6.311, 22.891], [8.53, 3.914, 20.492], [3.208, 8.974, 23.985], [6.717, 7.727, 22.406], [3.211, 7.72, 22.402], [3.209, 10.444, 22.594], [4.951, 4.872, 24.422], [0.462, 3.912, 14.951], [4.905, 9.129, 20.397], [1.457, 7.678, 24.35], [3.293, 4.177, 18.859], [1.611, 5.318, 19.072], [10.004, 8.049, 16.891], [8.467, 7.683, 24.363], [6.706, 5.199, 22.609], [1.465, 6.56, 20.686], [8.455, 1.067, 22.886], [1.456, 6.306, 22.884], [2.828, 0.59, 16.995], [4.95, 2.429, 24.368], [4.994, 1.32, 20.74], [4.962, 7.679, 24.361], [8.456, 4.877, 24.419], [10.206, 5.193, 22.598], [4.951, 6.597, 20.72], [6.712, 8.976, 23.99], [10.202, 3.723, 23.99], [1.458, 10.12, 24.405], [5.024, 2.137, 13.526], [2.497, 7.884, 17.121], [3.387, 1.372, 18.731], [3.528, 6.984, 13.388], [1.699, 7.259, 12.256], [1.439, 9.117, 20.468], [9.186, 6.98, 18.479], [1.428, 2.243, 17.1], [6.336, 5.733, 14.629], [1.837, 3.531, 15.955], [5.36, 9.165, 15.926], [6.84, 6.138, 16.28], [3.932, 7.519, 16.11], [9.749, 1.65, 18.688], [1.436, 3.88, 20.431], [0.288, 5.928, 14.405], [6.766, 9.415, 18.709], [6.818, 7.929, 16.301], [8.391, 5.306, 19.12], [8.536, 9.102, 20.534], [1.221, 7.162, 15.879], [9.086, 6.81, 15.18], [4.301, 5.922, 14.88], [2.817, 1.824, 15.091]]}, "run_times": ["melt and quench of 2 cells with the learned potential PET-MAD, 64 runs (168 atoms): 2,163 to 6,279 s each on 4 vCPUs (AMD EPYC, Intel Xeon).", "r²SCAN relaxation, 128 runs (168 atoms): 108 to 1,215 s each on 16 vCPUs (AMD EPYC, Intel Xeon).", "HSE06 single point, 4 runs (168 atoms): 489 to 774 s each on 16 vCPUs (AMD EPYC)."]}